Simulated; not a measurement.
{"formula": "Ca2CoFeO6", "space_group": "P-1", "property": "magnetocrystalline anisotropy and orbital moments", "method": {"name": "r²SCAN with spin–orbit coupling, by second variation with a local stand-in for r²SCAN's exchange–correlation kernel in the spins' response", "program": "dft", "known_error": "On 20 ferromagnetic metals in our tests, given their measured structures and orders, it had the measured easy direction for 15 and the anisotropy constant within a factor of two for 10, but another order can reverse its sign."}, "notes": ["These values belong to the calculated collinear order, which may well not be the real one, and another order would have others.", "The finest k-mesh has 2,744 points, with 69 empty bands and a smearing of 0.1 eV.", "An element's sites are numbered as they come in the structure.", "The remaining notes are on the crystal's structure and ground state.", "r²SCAN+U can choose the wrong magnetic order, or give one to a crystal that really has none."], "caution": "The crystal's structure or ground state is in some doubt; see the notes after the results.", "values": {"anisotropy_constant_MJ_per_m3": null}, "structure": {"cell": {"a": 5.254, "b": 5.286, "c": 5.315, "alpha": 119.42, "beta": 90.86, "gamma": 118.76}, "sites": [["Ca", "2i", 0.2574, 0.5081, 0.7584], ["Co", "1a", 0, 0, 0], ["Fe", "1f", 0.5, 0, 0.5], ["O", "2i", 0.1822, 0.9254, 0.6655], ["O", "2i", 0.2896, 0.0078, 0.2065], ["O", "2i", 0.2957, 0.5172, 0.214]], "relaxed_in": "r²SCAN+U (U = 2.3 eV on Co and 2.5 eV on Fe)", "starting_structure": "a calculated one from the Alexandria database"}, "ground_state": {"method": "r²SCAN+U", "program": "dft", "energy_above_hull_meV_per_atom": 62, "magnetic_order": "ferromagnetic", "kind_of_order_is_decided_in_this_method": false}, "notes_on_the_results": {"notes": ["None of the figures below is given as a value, since it is an oxide or a halide that comes out as a metal, which is often false and then spoils the anisotropy.", "Spin–orbit coupling is added to the collinear state by second variation. In r²SCAN the spin moments within atomic spheres are Co 2.47, Fe 2.77, O1 0.14, O2 0.20, O3 0.14 μB. This calculation leaves out the U, so its moments and gap differ from the ground state's. The net spin moment gives μ₀M = 0.74 T. The magnetic atoms are taken to be those of Co and Fe.", "The easiest direction comes out as [1 −0.10 0.68]. Spins along [0.36 1 0.75] cost 0.63 meV per magnetic atom more, and along [1 0.64 −0.61], the hardest, 0.67. The barrier between the first two is K = 1.90 MJ/m³, to within about 0.04 from the k-points and their smearing.", "Orbital moments within atomic spheres, in second variation, with the spins along [1 −0.10 0.68] and then along [0.36 1 0.75], and positive where parallel to the atom's spin: Co 0.076 and 0.068; Fe 0.008 and 0.011; O1 0.001 and 0.004; O2 0.000 and 0.004 μB.", "The remaining notes are on the crystal's structure and ground state.", "The magnetic order is undecided, since the lowest states are too close to rank with confidence.", "The crystal comes out as a metal with its U, which suits insulators: a U favours moments, and an order of charges or orbitals that would open a gap can be missed."]}, "run_times": {"this_property": ["r²SCAN single point with force-theorem magnetic anisotropy, 2 runs (10 atoms, 7×7×7 k-mesh, spin-polarised): 50 s and 2.4 min (14×14×14 k-mesh for the non-self-consistent bands) on 16 vCPUs (AMD EPYC).", "pymatgen, Ewald sums of magnetic dipoles: 1 s on 4 vCPUs (AMD EPYC).", "Together these used 52 vCPU-minutes."]}}